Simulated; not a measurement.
{"formula": "La5InAl5", "space_group": "P-6m2", "property": "relaxed structure and formation energy", "method": {"name": "r²SCAN", "program": "dft", "known_error": "On alloys and other crystals with few anions or none in our tests, it missed measured formation enthalpies by 0.05 eV per atom and volumes by 1.5% on average. Its competing phases and elements may have used one too. Put on one zero, their energies agreed within 0.13 meV per atom in nine of ten, but about one magnetic run in fifty ended in another state."}, "notes": ["A learned potential took the relaxation's first steps, and DFT finished it. No distortion of lower symmetry was looked for, except any that an order of spins or orbitals brings, so the crystal may be unstable against one.", "The hull is built from a list of measured and predicted phases of these elements, in the same method. Most of those were relaxed by a learned potential and then loosely by DFT, which in a few left the potential's cell as it was.", "The states at the Fermi level are averaged over about 0.1 eV.", "A label such as La1 counts that element's sites, in the structure's order.", "The formation energy is relative to double hcp La, tetragonal In and fcc Al.", "Our list of phases has no other structure of this formula, so none was compared."], "structure": {"cell": {"a": 5.662, "c": 10.54}, "sites": [["La", "1a", 0, 0, 0], ["La", "2h", "1/3", "2/3", 0.3217], ["La", "2i", "2/3", "1/3", 0.2054], ["In", "1c", "1/3", "2/3", 0], ["Al", "2g", 0, 0, 0.2956], ["Al", "3k", 0.8277, 0.1723, 0.5]], "relaxed_in": "r²SCAN", "before_relaxation": {"source": "a guess, made by putting other elements into another crystal's structure, and relaxing or resizing it with learned potentials", "space_group": "P-6m2", "cell": {"a": 5.647, "c": 10.499}, "sites": [["La", "1a", 0, 0, 0], ["La", "2h", "1/3", "2/3", 0.3211], ["La", "2i", "2/3", "1/3", 0.2044], ["In", "1c", "1/3", "2/3", 0], ["Al", "2g", 0, 0, 0.2953], ["Al", "3k", 0.8276, 0.1724, 0.5]]}}, "values": {"formation_energy_eV_per_atom": -0.524, "energy_above_hull_meV_per_atom": 0, "cohesive_energy_eV_per_atom": 4.16, "band_gap_eV": 0.0, "states_at_fermi_level_per_eV_per_atom": 0.68, "unenhanced_sommerfeld_coefficient_mJ_per_K2_per_mol_of_atoms": 1.61, "density_g_per_cm3": 5.36, "volume_Å3_per_atom": 26.61, "magnetic_order": "none", "dimensions_of_bonding": 3, "is_polar": false, "nearest_neighbours_Å": {"Al–Al": 2.73, "La–Al": 3.12, "La–In": 3.27}, "neighbours": {"La1": "2 Al at 3.12 Å, 3 In at 3.27 Å and 6 La at 3.92 Å", "La2": "9 Al (3 at 3.28 and 6 at 3.40 Å), 1 In at 3.39 Å and 4 La (3 at 3.49 and 1 at 3.76 Å)", "La3": "6 Al (3 at 3.40 and 3 at 3.48 Å), 7 La (3 at 3.49, 3 at 3.92 and 1 at 4.33 Å) and 3 In at 3.92 Å", "In": "11 La (3 at 3.27, 2 at 3.39 and 6 at 3.92 Å)", "Al1": "3 Al at 2.74 Å and 7 La (1 at 3.12, 3 at 3.28 and 3 at 3.40 Å)", "Al2": "6 Al (2 at 2.73, 2 at 2.74 and 2 at 2.93 Å) and 6 La (4 at 3.40 and 2 at 3.48 Å) [icosahedron]"}, "lowest_mixture_of_other_formulas": [{"formula": "LaAl", "space_group": "Cmcm", "share_of_atoms": 0.545, "formation_energy_eV_per_atom": -0.466, "structure_is_from": "the Materials Project"}, {"formula": "LaAl2", "space_group": "Fd-3m", "share_of_atoms": 0.273, "formation_energy_eV_per_atom": -0.541, "structure_is_from": "the Materials Project"}, {"formula": "LaIn", "space_group": "I4/mmm", "share_of_atoms": 0.182, "formation_energy_eV_per_atom": -0.66, "structure_is_from": "our own calculations"}], "energy_above_that_mixture_meV_per_atom": -2}, "notes_on_the_results": {"notes": ["The relaxed crystal is itself among the listed phases, one built by analogy with a form of Sr₅InAl₅.", "No lower state came from starting with parallel or opposed spins."]}, "run_times": {"relaxation_and_ground_state": ["The learned potential PET-MAD, first guess at the structure, which DFT may not use (11 atoms): 11 s on 4 vCPUs (AMD EPYC).", "r²SCAN single point, 8 runs (11 atoms): from 21 s (196 k-points, light settings) to 57 s (196 k-points, spin-polarised, light settings) on 4 vCPUs (AMD EPYC), summing to 5.0 min.", "r²SCAN single point, 4 runs (22 atoms, spin-polarised, light settings): from 24 s (98 k-points) to 39 s (96 k-points) on 16 vCPUs (AMD EPYC), summing to 2.1 min.", "r²SCAN relaxation (11 atoms, 196 k-points, 5 steps): 15 s on 16 vCPUs (AMD EPYC).", "r²SCAN single point with band energies (11 atoms, 196 k-points, bands at 90 k-points): 21 s on 16 vCPUs (AMD EPYC).", "Together these used 64 vCPU-minutes."]}}